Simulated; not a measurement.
{"formula": "RbPbHgBr5", "space_group": "C2/c", "property": "orbital make-up of the electronic states", "method": {"name": "r²SCAN+rVV10, with Löwdin's projections of the states", "program": "our DFT code", "known_error": "In our tests on 61 crystals, our DFT code and VASP agreed within 0.05 eV on a centre and 1 point on a share nine times in ten, but another choice of orbitals often changes a share by 10 to 60% of itself, and typically moves a centre by 0.1 eV, or by 0.3 for an early metal's d and 0.7 for a metal's p."}, "notes": ["Our DFT code projects the states on free atoms' orbitals, made orthogonal by Löwdin's method, and our own script averages over energy, so counts and shares are approximate.", "A shell's centre is the mean energy of the middle 80% of its filled states, over all its element's atoms, and its marks are the means around their 10% and 90% points. Its count includes its share of the bonds, so a formally empty shell has one too.", "Energies are from the valence-band top, and states are counted down to −17 eV. A shell may have gaps between its marks, so its centre is a mean and needn't be a level. Weight in a distant band can pull a mark far out, and the centre too.", "The shares of the highest filled and the lowest empty state are means over any states that are degenerate with them. Those within 0.3 eV can differ, since a flatter band nearby can outweigh that state.", "These states are calculated without spin–orbit coupling, which would split Br 4p, Hg 5d, Pb 6p and Rb 4p.", "The remaining notes are on the crystal's structure and ground state.", "Without spin–orbit coupling, the gap in r²SCAN+rVV10 of a halide of Tl or Pb is typically about 10% too narrow.", "With spin–orbit coupling a gap in r²SCAN+rVV10 is usually too narrow, so it needn't be nearer the real one than the gap without."], "caution": "Some of these results are doubtful; see the notes after them.", "structure": {"cell": {"a": 9.56, "b": 12.912, "c": 10.5, "beta": 112.69}, "sites": [["Rb", "4e", 0, 0.3578, 0.25], ["Pb", "4a", 0, 0, 0], ["Hg", "4e", 0, 0.6843, 0.25], ["Br", "4e", 0, 0.0984, 0.25], ["Br", "8f", 0.1294, 0.2133, 0.6096], ["Br", "8f", 0.1781, 0.4333, 0.96]], "relaxed_in": "r²SCAN+rVV10", "starting_structure": "a calculated one from the Alexandria database"}, "values": {"filled_shells": {"Rb 4p": {"electrons_per_atom": 6.0, "centre_eV": -9.68, "lower_mark_eV": -9.7, "upper_mark_eV": -9.7}, "Pb 6s": {"electrons_per_atom": 2.0, "centre_eV": -6.41, "lower_mark_eV": -7.9, "upper_mark_eV": -0.5}, "Pb 6p": {"electrons_per_atom": 1.4, "centre_eV": null, "lower_mark_eV": null, "upper_mark_eV": -1.7}, "Hg 5d": {"electrons_per_atom": 10.0, "centre_eV": -5.97, "lower_mark_eV": -6.2, "upper_mark_eV": -4.6}, "Br 4p": {"electrons_per_atom": 5.5, "centre_eV": -1.67, "lower_mark_eV": -3.6, "upper_mark_eV": -0.8}}, "shares_within_0.3_eV_of_the_valence_band_top_percent": {"Br 4p": 80, "Pb 6s": 17, "Hg 5d": 1, "Pb 6p": 1, "the rest": 1}, "shares_within_0.3_eV_of_the_conduction_band_bottom_percent": {"Br 4p": 32, "Pb 6p": 14, "the rest": 53}, "shares_of_the_highest_filled_state_percent": {"Br 4p": 79, "Pb 6s": 19, "the rest": 1}, "shares_of_the_lowest_empty_state_percent": {"Br 4p": 27, "Pb 6p": 22, "the rest": 51}}, "ground_state": {"method": "r²SCAN+rVV10", "program": "our DFT code", "energy_above_hull_meV_per_atom": 61, "magnetic_order": "none"}, "notes_on_the_results": {"notes": ["Part of Pb 6p lies far down, among the s bands, which pull its lower mark down to −14.0 eV, and can pull its centre too, which comes out at −3.89 eV, so neither is given as a value.", "The highest energy at which Rb 4p holds most of the states is −9.66 eV, and the next band begins 2.15 eV above that.", "The rest of the states lies in shells that aren't named, such as most elements' outer s, or in no orbital, as between the atoms. At the conduction-band bottom it is so large that the named shells are a poor description. Most metals' empty p shells aren't projected on, so their neighbours' counts and shares take in part of that weight."]}, "run_times": {"this_property": ["Our DFT code, r²SCAN+rVV10 single point with density of states (16 atoms, 48 k-points, 384-point k-mesh for the density of states): 27 s on 16 vCPUs (AMD EPYC)."]}}